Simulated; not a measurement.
{"formula": "Na2TiO3", "space_group": "C2/c", "property": "effective masses", "method": {"name": "r²SCAN without spin–orbit coupling or phonons, as the bare bands' conductivity masses, averaged over each edge's carriers at 300 K", "program": "The DFT code and BoltzTraP2 26.3.1"}, "notes": ["A carrier's mass is the harmonic mean over directions.", "The distance to the next band is the least at one k-point, among the states within 0.1 eV of the edge.", "Coordinates of k are in the reciprocal axes of the conventional cell.", "The remaining notes are on the crystal's structure and ground state.", "In a wide-gap oxide of Ti, V, Nb, Ta, Mo or W, the gap in r²SCAN is typically 0 to 15% below the measured edge of absorption, by our tests."], "caution": "Some of these results are doubtful; see the notes after them.", "structure": {"cell": {"a": 9.891, "b": 6.445, "c": 5.531, "beta": 115.64}, "sites": [["Na", "8f", 0.1651, 0.0828, 0.0637], ["Ti", "4e", 0, 0.4161, 0.25], ["O", "4e", 0, 0.1415, 0.25], ["O", "8f", 0.1364, 0.4483, 0.065]], "relaxed_in": "r²SCAN", "starting_structure": "a calculated one from the Materials Cloud three-dimensional crystals database, as copied in the data set Massive Atomic Diversity"}, "values": {"electron_mass_mₑ": 3.1, "electron_masses_by_direction_mₑ": {"at 2° from c": 2.1, "at 2° from the normal to the bc plane": 3.8, "along b": 4.4}, "electron_density_of_states_mass_mₑ": 4.3, "effective_density_of_conduction_states_at_300_K_per_cm3": 2.3e+20, "conduction_bottom_at": "near k = (0.47, 0, −0.24)", "distance_to_the_next_conduction_band_eV": 0.33, "hole_mass_mₑ": 2.7, "hole_masses_by_direction_mₑ": {"at 15° from [10−1]": 1.4, "at 20° from [101]": 4.4, "along b": 5.1}, "hole_density_of_states_mass_mₑ": 2.9, "effective_density_of_valence_states_at_300_K_per_cm3": 1.3e+20, "valence_top_at": "Γ", "distance_to_the_next_valence_band_eV": 0.0}, "ground_state": {"method": "r²SCAN", "program": "dft", "energy_above_hull_meV_per_atom": 0, "magnetic_order": "none"}, "notes_on_the_results": {"on_the_method": {"known_error": "We have no test on bands as narrow as its electrons', whose masses depend strongly on the functional, and whose real carriers often hop as small polarons, while in our tests the holes' masses of nine semiconductors were 13% off HSE06's."}}, "run_times": {"this_property": ["r²SCAN single point with band energies, 5 runs (12 atoms, 60 k-points): from 7 s (bands at 130 k-points) to 20 s (bands at 320 k-points) on 16 vCPUs, summing to 53 s.", "r²SCAN single point with band energies (12 atoms, 60 k-points, bands at 1 k-point): 5 s on 4 vCPUs (AMD EPYC).", "BoltzTraP2, band interpolation and Boltzmann transport (12 atoms, 7 bands, 492 irreducible k-points): 11 s on 4 vCPUs (AMD EPYC).", "Together these used 15 vCPU-minutes."]}}